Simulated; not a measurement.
{"series": "Responses to fields and strains: Al0.83Sc0.17N with 6 X on cation sites, in a cell of 48 formula units, stress-free", "what_changes": "the element X", "about": "These values are gathered from the members' own records, and the series may have further members that aren't given here. A pair of members is compared in the methods that have both. The methods disagree on it if two put it in opposite orders, each by more than any stated margin, and it's otherwise too close to tell if one is within that margin. Signs are counted likewise. A percentage is null where the mean size is within the margin. Agreement between methods doesn't show that they're right.", "quantities": [{"quantity": "the wurtzite phase's static permittivity along c", "methods_and_checks": ["DFT, for one domain at 0 K, from structures that the learned potential PET-MAD proposed. Each functional has its own relaxations. Against measurements, the static permittivity of stress-free cells in r²SCAN+rVV10 had errors of −35 to +15% (9 values) in AlN and its alloys."], "members": [{"member": "Y", "r²SCAN+rVV10": 12.8, "r²SCAN": 12.81, "PBEsol": 13.69, "LDA": 13.44, "HSE06": 12.68}, {"member": "La", "r²SCAN+rVV10": 14.8, "r²SCAN": 14.88, "PBEsol": 15.69, "LDA": 15.4, "HSE06": 14.46}, {"member": "Lu", "r²SCAN+rVV10": 12.34, "r²SCAN": 12.34, "PBEsol": 13.19, "LDA": 12.96, "HSE06": 12.26}, {"member": "Gd", "r²SCAN+rVV10": 12.9, "r²SCAN": 12.92, "PBEsol": 13.76, "LDA": 13.53, "HSE06": 12.77}, {"member": "In", "r²SCAN+rVV10": 11.23, "r²SCAN": 11.27, "PBEsol": 11.94, "LDA": 11.64, "HSE06": 11.08}], "agreement": {"margin": 0.05, "all methods": {"on_each_member's_sign": {"agree": 5, "disagree": 0}, "on_each_pair's_order": {"agree": 10, "disagree": 0}}, "r²SCAN against r²SCAN+rVV10": {"on_each_member's_sign": {"agree": 5, "disagree": 0}, "on_each_pair's_order": {"agree": 10, "disagree": 0}, "mean_difference": 0.03, "mean_absolute_difference_as_percent_of_the_mean_size": 0.2, "mean_absolute_difference_in_changes_between_members_as_percent_of_their_mean_size": 2.5}, "PBEsol against r²SCAN+rVV10": {"on_each_member's_sign": {"agree": 5, "disagree": 0}, "on_each_pair's_order": {"agree": 10, "disagree": 0}, "mean_difference": 0.84, "mean_absolute_difference_as_percent_of_the_mean_size": 6.6, "mean_absolute_difference_in_changes_between_members_as_percent_of_their_mean_size": 5.2}, "LDA against r²SCAN+rVV10": {"on_each_member's_sign": {"agree": 5, "disagree": 0}, "on_each_pair's_order": {"agree": 10, "disagree": 0}, "mean_difference": 0.58, "mean_absolute_difference_as_percent_of_the_mean_size": 4.5, "mean_absolute_difference_in_changes_between_members_as_percent_of_their_mean_size": 6.4}, "HSE06 against r²SCAN+rVV10": {"on_each_member's_sign": {"agree": 5, "disagree": 0}, "on_each_pair's_order": {"agree": 10, "disagree": 0}, "mean_difference": -0.164, "mean_absolute_difference_as_percent_of_the_mean_size": 1.3, "mean_absolute_difference_in_changes_between_members_as_percent_of_their_mean_size": 7.1}}}, {"quantity": "the wurtzite phase's e33, in C/m²", "methods_and_checks": ["DFT, for one domain at 0 K, from structures that the learned potential PET-MAD proposed. Each functional has its own relaxations. Against measurements, the constants e of stress-free cells in r²SCAN+rVV10 had errors of −13 to +24% (14 values) in AlN and its alloys."], "members": [{"member": "Y", "r²SCAN+rVV10": 2.27, "r²SCAN": 2.19, "PBEsol": 2.41, "LDA": 2.52, "HSE06": 2.29}, {"member": "La", "r²SCAN+rVV10": 2.08, "r²SCAN": 2.03, "PBEsol": 2.19, "LDA": 2.28, "HSE06": 2.08}, {"member": "Lu", "r²SCAN+rVV10": 2.3, "r²SCAN": 2.22, "PBEsol": 2.42, "LDA": 2.55, "HSE06": 2.31}, {"member": "Gd", "r²SCAN+rVV10": 2.16, "r²SCAN": 2.08, "PBEsol": 2.29, "LDA": 2.4, "HSE06": 2.17}, {"member": "In", "r²SCAN+rVV10": 1.79, "r²SCAN": 1.73, "PBEsol": 1.83, "LDA": 1.91, "HSE06": 1.78}], "agreement": {"margin": 0.015, "all methods": {"on_each_member's_sign": {"agree": 5, "disagree": 0}, "on_each_pair's_order": {"agree": 9, "disagree": 0, "too_close_to_tell": 1}}, "r²SCAN against r²SCAN+rVV10": {"on_each_member's_sign": {"agree": 5, "disagree": 0}, "on_each_pair's_order": {"agree": 10, "disagree": 0}, "mean_difference": -0.07, "mean_absolute_difference_as_percent_of_the_mean_size": 3.3, "mean_absolute_difference_in_changes_between_members_as_percent_of_their_mean_size": 6.6}, "PBEsol against r²SCAN+rVV10": {"on_each_member's_sign": {"agree": 5, "disagree": 0}, "on_each_pair's_order": {"agree": 9, "disagree": 0, "too_close_to_tell": 1}, "mean_difference": 0.108, "mean_absolute_difference_as_percent_of_the_mean_size": 5.1, "mean_absolute_difference_in_changes_between_members_as_percent_of_their_mean_size": 18.2}, "LDA against r²SCAN+rVV10": {"on_each_member's_sign": {"agree": 5, "disagree": 0}, "on_each_pair's_order": {"agree": 10, "disagree": 0}, "mean_difference": 0.212, "mean_absolute_difference_as_percent_of_the_mean_size": 10.0, "mean_absolute_difference_in_changes_between_members_as_percent_of_their_mean_size": 25.6}, "HSE06 against r²SCAN+rVV10": {"on_each_member's_sign": {"agree": 5, "disagree": 0}, "on_each_pair's_order": {"agree": 10, "disagree": 0}, "mean_difference": 0.006, "mean_absolute_difference_as_percent_of_the_mean_size": 0.5, "mean_absolute_difference_in_changes_between_members_as_percent_of_their_mean_size": 5.8}}}, {"quantity": "the wurtzite phase's d33 with its plane clamped, in pm/V", "methods_and_checks": ["DFT, for one domain at 0 K, from structures that the learned potential PET-MAD proposed. Each functional has its own relaxations. Against measurements, the constants d of stress-free cells in r²SCAN+rVV10 had errors of −22 to +28% (9 values) in AlN and its alloys."], "members": [{"member": "Y", "r²SCAN+rVV10": 9.88, "r²SCAN": 9.46, "PBEsol": 11.58, "LDA": 11.77, "HSE06": 10.07}, {"member": "La", "r²SCAN+rVV10": 8.8, "r²SCAN": 8.57, "PBEsol": 10.12, "LDA": 10.19, "HSE06": 8.84}, {"member": "Lu", "r²SCAN+rVV10": 10.04, "r²SCAN": 9.56, "PBEsol": 11.7, "LDA": 11.96, "HSE06": 10.17}, {"member": "Gd", "r²SCAN+rVV10": 9.16, "r²SCAN": 8.76, "PBEsol": 10.68, "LDA": 10.87, "HSE06": 9.25}, {"member": "In", "r²SCAN+rVV10": 6.4, "r²SCAN": 6.16, "PBEsol": 7.03, "LDA": 7.07, "HSE06": 6.38}], "agreement": {"margin": 0.05, "all methods": {"on_each_member's_sign": {"agree": 5, "disagree": 0}, "on_each_pair's_order": {"agree": 10, "disagree": 0}}, "r²SCAN against r²SCAN+rVV10": {"on_each_member's_sign": {"agree": 5, "disagree": 0}, "on_each_pair's_order": {"agree": 10, "disagree": 0}, "mean_difference": -0.354, "mean_absolute_difference_as_percent_of_the_mean_size": 4.0, "mean_absolute_difference_in_changes_between_members_as_percent_of_their_mean_size": 8.1}, "PBEsol against r²SCAN+rVV10": {"on_each_member's_sign": {"agree": 5, "disagree": 0}, "on_each_pair's_order": {"agree": 10, "disagree": 0}, "mean_difference": 1.37, "mean_absolute_difference_as_percent_of_the_mean_size": 15.4, "mean_absolute_difference_in_changes_between_members_as_percent_of_their_mean_size": 29.7}, "LDA against r²SCAN+rVV10": {"on_each_member's_sign": {"agree": 5, "disagree": 0}, "on_each_pair's_order": {"agree": 10, "disagree": 0}, "mean_difference": 1.52, "mean_absolute_difference_as_percent_of_the_mean_size": 17.1, "mean_absolute_difference_in_changes_between_members_as_percent_of_their_mean_size": 35.9}, "HSE06 against r²SCAN+rVV10": {"on_each_member's_sign": {"agree": 5, "disagree": 0}, "on_each_pair's_order": {"agree": 10, "disagree": 0}, "mean_difference": 0.086, "mean_absolute_difference_as_percent_of_the_mean_size": 1.1, "mean_absolute_difference_in_changes_between_members_as_percent_of_their_mean_size": 6.1}}}, {"quantity": "the wurtzite phase's thickness coupling kt², in %", "methods_and_checks": ["DFT, for one domain at 0 K, from structures that the learned potential PET-MAD proposed. Each functional has its own relaxations. Against measurements, the coupling of stress-free cells in r²SCAN+rVV10 had errors of −4 to +94% (7 values) in AlN and its alloys."], "members": [{"member": "Y", "r²SCAN+rVV10": 16.5, "r²SCAN": 15.5, "PBEsol": 18.7, "LDA": 20.0, "HSE06": 17.1}, {"member": "La", "r²SCAN+rVV10": 12.3, "r²SCAN": 11.6, "PBEsol": 13.7, "LDA": 14.6, "HSE06": 12.5}, {"member": "Lu", "r²SCAN+rVV10": 17.5, "r²SCAN": 16.2, "PBEsol": 19.5, "LDA": 21.0, "HSE06": 17.8}, {"member": "Gd", "r²SCAN+rVV10": 14.8, "r²SCAN": 13.7, "PBEsol": 16.7, "LDA": 17.9, "HSE06": 15.1}, {"member": "In", "r²SCAN+rVV10": 10.3, "r²SCAN": 9.6, "PBEsol": 10.8, "LDA": 11.6, "HSE06": 10.4}], "agreement": {"margin": 0.15, "all methods": {"on_each_member's_sign": {"agree": 5, "disagree": 0}, "on_each_pair's_order": {"agree": 10, "disagree": 0}}, "r²SCAN against r²SCAN+rVV10": {"on_each_member's_sign": {"agree": 5, "disagree": 0}, "on_each_pair's_order": {"agree": 10, "disagree": 0}, "mean_difference": -0.96, "mean_absolute_difference_as_percent_of_the_mean_size": 6.7, "mean_absolute_difference_in_changes_between_members_as_percent_of_their_mean_size": 8.6}, "PBEsol against r²SCAN+rVV10": {"on_each_member's_sign": {"agree": 5, "disagree": 0}, "on_each_pair's_order": {"agree": 10, "disagree": 0}, "mean_difference": 1.6, "mean_absolute_difference_as_percent_of_the_mean_size": 11.2, "mean_absolute_difference_in_changes_between_members_as_percent_of_their_mean_size": 21.5}, "LDA against r²SCAN+rVV10": {"on_each_member's_sign": {"agree": 5, "disagree": 0}, "on_each_pair's_order": {"agree": 10, "disagree": 0}, "mean_difference": 2.74, "mean_absolute_difference_as_percent_of_the_mean_size": 19.2, "mean_absolute_difference_in_changes_between_members_as_percent_of_their_mean_size": 30.1}, "HSE06 against r²SCAN+rVV10": {"on_each_member's_sign": {"agree": 5, "disagree": 0}, "on_each_pair's_order": {"agree": 10, "disagree": 0}, "mean_difference": 0.3, "mean_absolute_difference_as_percent_of_the_mean_size": 2.1, "mean_absolute_difference_in_changes_between_members_as_percent_of_their_mean_size": 5.9}}}, {"quantity": "the wurtzite phase's C33, in GPa", "methods_and_checks": ["DFT, for one domain at 0 K, from structures that the learned potential PET-MAD proposed. Each functional has its own relaxations. Against measurements, the stiffness of stress-free cells in r²SCAN+rVV10 had errors of −16 to +14% (19 values) in AlN and its alloys."], "members": [{"member": "Y", "r²SCAN+rVV10": 230.0, "r²SCAN": 232.0, "PBEsol": 208.0, "LDA": 214.0, "HSE06": 228.0}, {"member": "La", "r²SCAN+rVV10": 236.0, "r²SCAN": 236.0, "PBEsol": 216.0, "LDA": 224.0, "HSE06": 235.0}, {"member": "Lu", "r²SCAN+rVV10": 229.0, "r²SCAN": 232.0, "PBEsol": 207.0, "LDA": 213.0, "HSE06": 227.0}, {"member": "Gd", "r²SCAN+rVV10": 236.0, "r²SCAN": 237.0, "PBEsol": 214.0, "LDA": 221.0, "HSE06": 234.0}, {"member": "In", "r²SCAN+rVV10": 280.0, "r²SCAN": 280.0, "PBEsol": 260.0, "LDA": 270.0, "HSE06": 280.0}], "agreement": {"margin": 1.5, "all methods": {"on_each_member's_sign": {"agree": 5, "disagree": 0}, "on_each_pair's_order": {"agree": 8, "disagree": 0, "too_close_to_tell": 2}}, "r²SCAN against r²SCAN+rVV10": {"on_each_member's_sign": {"agree": 5, "disagree": 0}, "on_each_pair's_order": {"agree": 8, "disagree": 0, "too_close_to_tell": 2}, "mean_difference": 1.2, "mean_absolute_difference_as_percent_of_the_mean_size": 0.5, "mean_absolute_difference_in_changes_between_members_as_percent_of_their_mean_size": 7.4}, "PBEsol against r²SCAN+rVV10": {"on_each_member's_sign": {"agree": 5, "disagree": 0}, "on_each_pair's_order": {"agree": 8, "disagree": 0, "too_close_to_tell": 2}, "mean_difference": -21.2, "mean_absolute_difference_as_percent_of_the_mean_size": 8.8, "mean_absolute_difference_in_changes_between_members_as_percent_of_their_mean_size": 5.6}, "LDA against r²SCAN+rVV10": {"on_each_member's_sign": {"agree": 5, "disagree": 0}, "on_each_pair's_order": {"agree": 8, "disagree": 0, "too_close_to_tell": 2}, "mean_difference": -13.8, "mean_absolute_difference_as_percent_of_the_mean_size": 5.7, "mean_absolute_difference_in_changes_between_members_as_percent_of_their_mean_size": 14.8}, "HSE06 against r²SCAN+rVV10": {"on_each_member's_sign": {"agree": 5, "disagree": 0}, "on_each_pair's_order": {"agree": 8, "disagree": 0, "too_close_to_tell": 2}, "mean_difference": -1.4, "mean_absolute_difference_as_percent_of_the_mean_size": 0.6, "mean_absolute_difference_in_changes_between_members_as_percent_of_their_mean_size": 4.6}}}]}